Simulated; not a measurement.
{"formula": "InGa3N4", "space_group": "P-43m", "property": "point defect", "of": {"defect": "interstitial Ga"}, "method": {"name": "r²SCAN supercell at one k-point, searched from several starting structures in PBEsol, relaxed in VASP, given its energies by single points in our DFT code, corrected for its size, and set against HSE06's band edges", "program": "VASP 6.6.1 for the supercells' structures, with our DFT code for their energies, our DFT code for the band edges and the permittivity, and pydefect 0.10.1 for the correction", "known_error": "This sort of defect wasn't checked systematically, but donors' levels deeper than 0.1 eV were 0.4 eV from measured ones on average, and anion vacancies' 0.6 eV; formation energies were 0.5 eV off for Schottky and Frenkel pairs, nearly all in halides, and a like calculation of neutral oxygen vacancies was 0.8 eV off. All those tests but the oxygen vacancies' had VASP's energies for the supercells, and not our DFT code's. The cells weren't relaxed again in our DFT code, which would usually change the energies only slightly."}, "notes": ["Charges from +3 to +1 were calculated, in a supercell of 72 atoms whose images lie 10.3 Å apart. There, at one mean-value k-point, away from Γ, VASP relaxed six defect structures with PBEsol, and then, with r²SCAN, the best at each charge that the defect held. A relaxation stops, often at its first step in the second functional, once it is predicted to gain under 4 meV more in the first or 8 meV in the second, and that gain is counted. One that runs out of steps may have up to 50 meV left. The size correction (after Kumagai and Oba) uses a static permittivity of 11.0.", "The remaining notes are on the crystal's structure and ground state.", "The gap in r²SCAN is typically 20 to 30% too narrow, by our tests."], "caution": "Some of these results are doubtful; see the notes after them.", "values": {"host_band_gap_eV": 2.14, "stable_charges": [3, 2, 1, 0], "further_charges_may_be_stable": true, "transition_levels": [{"charges": "+3/+2", "above_valence_band_eV": 1.99, "below_conduction_band_eV": 0.15, "kind": "shallow donor"}, {"charges": "+2/+1", "above_valence_band_eV": 2.08, "below_conduction_band_eV": 0.06, "kind": "shallow donor"}, {"charges": "+1/0", "above_valence_band_eV": 2.13, "below_conduction_band_eV": 0.02, "kind": "shallow donor"}], "formation_energy_with_fermi_level_at_valence_band_top_eV": {"+3": 0.1, "+2": 2.09, "+1": 4.17, "0": 6.3}, "formation_energy_with_fermi_level_in_mid_gap_eV": 3.31, "growth_for_these_energies": {"chemical_potentials_from_elements_at_0_K_eV": {"Ga": -1.11}, "in_equilibrium_with": ["the phases into which the crystal would decompose, in its place", "elemental In", "solid GaN from the Materials Project", "solid InN from the Materials Project"]}}, "structure": {"cell": {"a": 4.623}, "sites": [["In", "1a", 0, 0, 0], ["Ga", "3c", 0, 0.5, 0.5], ["N", "4e", 0.2645, 0.2645, 0.2645]], "relaxed_in": "r²SCAN", "starting_structure": "a calculated one from the Alexandria database"}, "ground_state": {"method": "r²SCAN", "program": "our DFT code", "energy_above_hull_meV_per_atom": 55, "magnetic_order": "none"}, "notes_on_the_results": {"notes": ["Aligned by the mean electrostatic potential, HSE06's valence-band top lies 0.53 eV below r²SCAN's, and its conduction-band bottom 0.24 eV above r²SCAN's, whose gap is 1.37 eV with the supercell's settings. Unless it is said below, a deep level stays put while those edges move, so its depth changes by that edge's shift.", "The formation energies and levels are from single points in our DFT code with r²SCAN, at the same k-point, on the structures that VASP relaxed: the perfect cell's and the defect's at charges of +3 and +2. The elements' energies are our DFT code's too, as the chemical potentials are. The structures, the spins, the orbitals that decide which states count and the band masses are VASP's. So are r²SCAN's own gap and band edges above.", "The level (+3/+2) is shallow: no deeper state of its electron was found by a search that began in PBEsol, and a hydrogen-like model with a calculated band mass of 0.14 free-electron masses binds it by roughly 0.15 eV. The level (+2/+1) is shallow: no deeper state of its electron was found by a search that began in PBEsol, and a hydrogen-like model with a calculated band mass of 0.14 free-electron masses binds it by roughly 0.065 eV. The level (+1/0) is shallow: no supercell had that charge, and a hydrogen-like model with a calculated band mass of 0.14 free-electron masses binds it by roughly 0.016 eV.", "At a charge of +3, it has 4 N at 1.88 Å.", "By these energies the crystal can't form from N₂ at 1000 K and 1 bar (−1.03 eV for N), so, of the growths that its competing phases allow, the one that needs the least of that gas is taken, whether or not it is the best. These energies put the crystal 55 meV per atom above its competing phases of other formulas, so it is taken as level with them, which narrows the chemical potentials' range or fixes them. From its element at 0 K, whatever else that would form, it costs 1.11 eV less.", "No run was made at a charge of 0, so a deeper state there isn't ruled out. No run was made at a negative charge, since the search stops where PBEsol shows no level of the defect's own for more electrons, so such a state isn't ruled out.", "No growth is in equilibrium with so unstable a crystal. Its own atoms' chemical potentials are on average 0.05 eV higher than those that are used, and one element's may be many times that, which would shift the formation energies, but not the levels.", "The size correction reaches 2.3 eV, so the energy at a charge of +3 is less sure. Only its likeliest places were calculated, so a lower one may have been missed. Only the nearest neighbours are listed, so longer bonds may be left out."]}, "run_times": {"this_property": ["Our DFT code, r²SCAN single point, 4 runs: from 5 s (8 atoms, 5×5×5 k-mesh) to 2.3 min (73 atoms, 1 k-point, spin-polarised, charged cell) on 4 vCPUs (Intel Xeon), summing to 4.5 min.", "Our DFT code, HSE06 single point (8 atoms, 128 k-points): 11 s on 16 vCPUs (AMD EPYC).", "Our DFT code, r²SCAN single point with band energies (8 atoms, 256 k-points, bands at 4 k-points): 3 s on 4 vCPUs (Intel Xeon 6975P-C).", "Our DFT code, r²SCAN DFPT Γ-point phonons, permittivity and Born charges with their ground state (8 atoms, 256 k-points, further k-points of its own for the field's response): 55 s on 4 vCPUs (Intel Xeon 6975P-C).", "pydefect, finite-size charge corrections, 8 runs: 2 s each on 4 vCPUs (AMD EPYC), summing to 16 s.", "Its runs, timed or not, include those on the perfect crystal, and any on an element, but not those behind its hull of competing phases."]}}